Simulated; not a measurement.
{"formula": "BaHo2CoO5", "space_group": "Pnma", "property": "Bader charges", "method": {"name": "r²SCAN+U (U = 2.3 eV on Co), with Bader's analysis of the density", "program": "our DFT code", "known_error": "In our tests on ten compounds of lanthanides with 4f in the core, our DFT code's charge on the lanthanide was 0.03 to 0.08 e higher than VASP's, and no other element's differed by more."}, "notes": ["A Bader charge is not an oxidation state: in a salt it's usually smaller, and in an alloy it also counts how the atoms share the space.", "Our own script averages the atoms' charges, and gives any maximum of the density on a bond between two like atoms of a non-metal or metalloid to those atoms.", "The remaining notes are on the crystal's structure and ground state.", "Ho is calculated as trivalent, with its 4f electrons held in the core, so their moment and levels are left out. Its PAW file is pslibrary's, regenerated with an added f projector that was set by agreement with VASP.", "In our tests on oxides, the gap in r²SCAN with a U missed measured ones by 0.5 eV on average, and was about as often too wide as too narrow.", "r²SCAN+U can choose the wrong magnetic order, or give one to a crystal that really has none."], "caution": "The crystal's structure or ground state is in some doubt; see the notes after the results.", "values": {"mean_charges_e": {"Ba": 1.54, "Ho": 2.14, "Co": 1.26, "O": -1.42}, "mean_basin_volumes_Å3": {"Ba": 22.5, "Ho": 12.6, "Co": 9.6, "O": 13.0}}, "structure": {"cell": {"a": 12.227, "b": 5.692, "c": 7.03}, "sites": [["Ba", "4c", 0.0992, 0.25, 0.0789], ["Ho", "4c", 0.2083, 0.25, 0.6211], ["Ho", "4c", 0.4256, 0.25, 0.9016], ["Co", "4c", 0.3468, 0.25, 0.307], ["O", "4c", 0.3977, 0.25, 0.577], ["O", "8d", 0.0654, 0.5029, 0.6665], ["O", "8d", 0.2247, 0.4991, 0.3618]], "relaxed_in": "r²SCAN+U (U = 2.3 eV on Co)", "starting_structure": "a measured one from the Crystallography Open Database"}, "ground_state": {"method": "r²SCAN+U", "program": "our DFT code", "energy_above_hull_meV_per_atom": 0, "magnetic_order_without_4f_moments": "antiferromagnetic"}, "notes_on_the_results": {"notes": ["The remaining notes are on the crystal's structure and ground state.", "Learned potentials relaxed some other structures of this formula and put them higher, and DFT didn't calculate them, so one may still be lower."]}, "run_times": {"this_property": ["Our DFT code, r²SCAN+U single point with Bader charges (72 atoms, 48 k-points, spin-polarised): 4.2 min on 16 vCPUs (AMD EPYC)."]}}